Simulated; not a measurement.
{"formula": "Cs3Sb2Br9", "space_group": "P-3m1", "property": "relaxed structure and ground state", "method": {"name": "PBE0", "program": "dft", "in_general": "The crystal is relaxed with density functional theory in a plane-wave PAW code, using PBE0, a hybrid functional with a quarter of exact exchange, with spin. DFT starts from a learned potential's guess (PET-MAD or PET-OMat) where that lies near the starting structure, and from the starting structure too where the guess goes far. A few collinear magnetic orders are tried wherever a moment survives, and the relaxation keeps the starting symmetry unless such an order lowers it. All this is at 0 K, for perfectly ordered crystals, without zero-point energy, spin–orbit coupling, a Hubbard U or long-range dispersion forces. Here r²SCAN relaxes each crystal first and searches its magnetic orders. PBE0 then relaxes it again on a coarser k-mesh, and its energy is corrected to the usual mesh by the change that r²SCAN shows between the two. In HSE06, where we tested it, that leaves an error of about 2 meV per atom in an insulator, and up to 20 in a metal. Where both functionals give a crystal no moments and a gap of over 0.15 eV, and r²SCAN shows that the coarser mesh displaces its structure, that is corrected in the same way."}, "structure": {"cell": {"a": 8.11, "c": 9.859}, "sites": [["Cs", "1a", 0, 0, 0], ["Cs", "2d", "1/3", "2/3", 0.3257], ["Sb", "2d", "1/3", "2/3", 0.8143], ["Br", "3e", 0.5, 0, 0], ["Br", "6i", 0.1758, 0.8242, 0.6661]], "relaxed_in": "PBE0", "starting_structure": "a measured one from the Crystallography Open Database", "before_relaxation": {"space_group": "P-3m1", "cell": {"a": 7.93, "c": 9.716}, "sites": [["Cs", "1a", 0, 0, 0], ["Cs", "2d", "1/3", "2/3", 0.315], ["Sb", "2d", "1/3", "2/3", 0.82], ["Br", "3e", 0.5, 0, 0], ["Br", "6i", 0.163, 0.837, 0.655]]}}, "values": {"volume_Å3_per_atom": 40.12, "density_g_per_cm3": 4.03, "formation_energy_eV_per_atom": -1.296, "band_gap_eV": 3.21, "least_direct_gap_eV": 3.24, "magnetic_order": "none"}, "measured": ["Measured at an unlisted temperature: a = 7.930 Å and c = 9.716 Å (Izvestiya Akademii Nauk SSSR, Neorganicheskie Materialy 29, 410, 1993; COD 1537138). The relaxed volume is 6.1% larger. In the measured cell, the relaxed fractional coordinates put every atom within 0.21 Å of its measured place."], "notes_on_the_results": {"notes": ["Relaxed Cs₃Sb₂Br₉: space group P-3m1, 14 atoms in the primitive cell, 40.12 Å³ per atom, 4.03 g/cm³", "Neighbours: Cs1 has 12 Br (6 at 4.06 and 6 at 4.11 Å) [CsBr₁₂ cuboctahedron]. Cs2 has 12 Br (3 at 3.97, 3 at 4.02 and 6 at 4.06 Å) [CsBr₁₂ cuboctahedron]. Sb has 6 Br (3 at 2.65 and 3 at 2.97 Å). Br1 has 2 Sb at 2.97 Å (180° apart) and 4 Cs (2 at 3.97 and 2 at 4.06 Å). Br2 has 1 Sb at 2.65 Å and 4 Cs (1 at 4.02, 2 at 4.06 and 1 at 4.11 Å).", "DFT ends in this structure both from the starting structure and from a learned potential's guess.", "Formation energy: −1.296 eV per atom, from bcc Cs (space group Im-3m), rhombohedral Sb (space group R-3m) and solid Br₂ (space group Cmce).", "Magnetism: no moments.", "r²SCAN had relaxed the crystal to 38.59 Å³ per atom.", "Band gap (PBE0): 3.21 eV, indirect, from Γ to a point near k = (0, 0.2, 0.4). The least direct gap is 3.24 eV, at Γ. On this structure r²SCAN's gap is 2.21 eV, and its least direct gap is 2.24 eV. Here k is in the reciprocal axes of the conventional cell."]}, "run_times": {"this_calculation": ["r²SCAN single point, 4 runs (14 atoms): from 6 s (18 k-points) to 22 s (18 k-points, spin-polarised) on 4 vCPUs, summing to 51 s.", "r²SCAN relaxation, 3 runs (14 atoms): from 14 s (18 k-points, 5 steps) to 22 s (100 k-points, 2 steps) on 4 vCPUs, summing to 53 s.", "PBE0 relaxation (14 atoms, 18 k-points, 7 steps): 63 s on 16 vCPUs (AMD EPYC).", "r²SCAN single point with band energies (14 atoms, 18 k-points, bands at 50 k-points): 9 s on 16 vCPUs (AMD EPYC).", "r²SCAN single point with band energies (14 atoms, 18 k-points, bands at 20 k-points): 10 s on 4 vCPUs (AMD EPYC).", "PBE0 single point with band energies (14 atoms, 18 k-points, bands at 2 k-points): 18 s on 16 vCPUs (AMD EPYC).", "Together these used 32 vCPU-minutes."]}}